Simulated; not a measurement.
{"material": "amorphous SiO₂/largely crystalline HfO₂ with an oxide layer of 75% Ti and 25% Pm", "family": "dipole layers between amorphous silica and largely crystalline hafnia", "design": {"dopant": "Ti", "codopant": "Pm", "share": 25}, "added_cations_1e14_per_cm2": {"Pm": 1.81, "Ti": 5.44}, "method": "Learned potentials made this structure. NEP89 quenched the two films, and PET-MAD relaxed them, and then, with every mass set to 25 u, melted the middle of the stack at 5000 K, held it at 3200 K for 4.5 ps, cooled it to 1400 K in 9 ps and then to 100 K, and relaxed it. r²SCAN in our DFT code at 500 eV (PAW, Γ point, dipole correction) then relaxed it for up to 12 steps, towards 0.12 eV/Å. Atoms tagged 0 stayed where the potentials put them, and those tagged 2 moved as one body. The undoped stacks' and crystalline oxides' values were calculated beforehand in our DFT code, with the same PAW files. A threshold shift is the vacuum step of a blank, which is the same stack with a layer of HfO₂, less this stack's. The learned potential is poor for open 4f shells, so it melted La in place of Pm, and only the DFT relaxation tells the two apart. There Pm is trivalent, with its 4f electrons held in the core, so their levels are left out of the gap.", "check_against_measurements": "This method missed its check: for six elements, differences between mean shifts were 0.32 V off, where 0.25 was allowed and predicting no change gives 0.44. That supports a large change's direction, and not its size. The other quantities are unchecked. No measured shift was compared for Pm. Measured with Ti alone, in other stacks: about +0.25 V for 1 nm of its oxide (Maeng et al., Applied Physics Letters 96, 082905, 2010).", "limits": "There is no silicon channel, gate metal or fixed charge, and the layer was put at the interface by hand. The potentials have no explicit long-range electrostatics. PET-MAD's energies favour large dipoles more than r²SCAN's do, so it probably exaggerates differences between layers. The slab's free faces can set its gap. The melt's height is fixed by an assumed volume for each oxide, which the added thickness mostly repeats.", "note": "This is one small glass. Its step scatters from glass to glass by 0.6 to 1.2 V, depending on the layer, so only the mean of many is a prediction. A state's shares are as our DFT code divides it among the atoms, and another division would give other shares.", "caution": "Some of these results are doubtful; see the notes after them.", "zero_of_the_shifts": "The blank only adds HfO₂ to HfO₂, which should shift nothing, yet its vacuum step lies 0.26 ± 0.05 V from that of the stack with no layer, for an unknown cause. So the zero of these shifts is unsure by about that much, and those from the blank were mostly more negative than the measured ones. This layer's mean shift is negative from the blank and positive from the stack with no layer, so the calculation doesn't show which way it moves a threshold.", "threshold_shift_of_all_cells_V": {"mean": -0.133, "standard_error": 0.073, "cells": 127, "mean_from_the_stack_with_no_layer": 0.135}, "r2SCAN": {"vacuum_step_hafnia_less_silica_eV": -1.539, "slab_gap_eV": 3.256, "highest_filled_state_shares": {"O": 0.94, "Si": 0.0, "Hf": 0.03, "Pm": 0.0, "Ti": 0.02}, "lowest_empty_state_shares": {"O": 0.2, "Si": 0.0, "Hf": 0.04, "Pm": 0.0, "Ti": 0.76}, "threshold_shift_V": -0.021, "largest_force_left_eV_per_angstrom": 0.072, "dopants": {"Pm": {"effective_coordination_number": 6.67, "oxygen_bond_angstrom": 2.421, "share_of_its_oxygens_on_Si": 0.43, "share_of_its_oxygens_on_Hf": 0.71}, "Ti": {"effective_coordination_number": 4.54, "oxygen_bond_angstrom": 1.894, "share_of_its_oxygens_on_Si": 0.31, "share_of_its_oxygens_on_Hf": 0.65}}, "Si_O_Si_bridges": 42, "oxygens_on_one_Si": 12, "O_O_bonds": 0}, "structure_from_the_learned_potentials": {"cell_angstrom": [10.5, 10.5, 29.0], "elements": "O O Si O O O O Si Si O O Si O O O Si O O Si Si Si O O Si O O O Si O O Si Si O O O O O Si Si O O O Si Si O O Si O O Si O O O O O O O O O Si O Si Si O O O O Si Si O O Si O Hf O Hf O Hf Hf O O Hf Hf O O O O Hf O O O O O O O Hf O Hf O Hf O Hf O O Hf O O Hf O O O Hf O Hf O O O O O Hf O O O Hf O O O O Hf Hf O Hf Hf Hf O O O Hf O O O O O Hf O O O Pm Ti Ti O O O O O O Ti Pm O Ti O Ti O O O Ti O", "tags": "01110100010100111001001000001100110001001010111011101010000110101111011111221112112122221122211211111212211122222222111112111212122112122221122211111111111111111111111", "positions_angstrom": [[2.293, 9.936, 7.184], [7.599, 0.743, 10.227], [5.456, 8.266, 13.912], [2.464, 5.243, 10.855], [10.026, 10.475, 7.389], [8.504, 4.855, 12.973], [7.614, 9.796, 6.08], [3.198, 8.731, 6.589], [0.568, 2.601, 8.657], [3.104, 8.426, 10.553], [9.346, 1.275, 5.292], [4.634, 8.905, 10.916], [1.461, 1.271, 8.664], [9.196, 4.045, 5.423], [6.167, 4.008, 12.213], [6.165, 6.425, 9.808], [9.768, 9.621, 13.536], [6.15, 9.936, 8.236], [1.002, 10.329, 8.083], [7.638, 4.606, 11.646], [3.392, 6.002, 7.465], [3.493, 7.612, 7.742], [3.824, 4.493, 12.844], [0.441, 7.893, 5.789], [5.853, 1.203, 6.274], [0.282, 7.858, 7.43], [1.754, 5.787, 7.532], [6.083, 5.442, 6.731], [5.744, 7.949, 10.163], [5.036, 10.437, 10.447], [0.398, 6.431, 8.241], [9.341, 2.633, 6.212], [7.477, 5.91, 10.663], [3.986, 3.243, 10.525], [2.081, 8.043, 5.517], [0.166, 2.857, 7.115], [4.703, 9.292, 6.107], [2.945, 4.212, 9.693], [6.062, 10.117, 6.619], [10.09, 9.16, 5.208], [5.462, 9.048, 15.368], [6.029, 2.026, 8.735], [2.284, 5.108, 12.465], [9.2, 10.286, 5.984], [0.941, 9.442, 9.433], [1.489, 3.744, 9.234], [0.39, 8.402, 13.379], [9.614, 5.577, 7.645], [7.872, 2.689, 14.316], [4.738, 4.313, 11.509], [9.79, 2.193, 9.516], [6.267, 6.156, 8.174], [2.212, 6.586, 13.03], [4.55, 5.86, 6.264], [9.297, 1.501, 12.047], [10.116, 6.56, 5.277], [7.469, 5.895, 5.958], [5.995, 3.833, 6.735], [8.076, 2.392, 7.192], [6.185, 0.54, 9.444], [4.83, 8.878, 12.544], [9.087, 5.544, 6.068], [8.684, 1.909, 10.633], [3.85, 4.76, 8.435], [0.765, 8.442, 11.821], [2.135, 5.296, 15.328], [5.002, 5.597, 10.577], [1.461, 8.274, 10.394], [6.465, 2.39, 7.217], [8.042, 3.394, 10.703], [0.766, 6.887, 9.745], [8.419, 4.248, 14.518], [4.011, 3.199, 16.459], [8.134, 0.634, 19.672], [4.61, 0.63, 21.783], [8.102, 1.892, 23.362], [2.606, 7.355, 19.444], [1.075, 6.099, 19.666], [2.904, 3.693, 18.102], [6.348, 3.043, 23.791], [6.305, 4.919, 20.102], [9.069, 1.023, 13.939], [9.848, 4.477, 22.259], [2.956, 10.275, 19.981], [4.609, 5.879, 21.777], [9.855, 0.601, 23.736], [1.099, 0.635, 21.778], [4.604, 7.139, 23.359], [1.627, 8.553, 14.424], [6.388, 10.049, 20.222], [9.858, 8.292, 23.789], [8.105, 8.608, 21.976], [4.607, 8.606, 21.97], [6.654, 2.06, 19.71], [9.905, 7.063, 19.114], [4.603, 1.892, 23.362], [8.17, 4.049, 18.33], [4.46, 6.182, 19.675], [7.741, 10.377, 14.968], [10.28, 3.179, 18.454], [4.894, 1.185, 15.141], [1.1, 1.892, 23.36], [7.442, 7.11, 18.565], [1.099, 3.359, 21.969], [1.101, 7.142, 23.356], [1.628, 2.396, 19.172], [4.388, 2.572, 18.998], [6.221, 0.22, 16.329], [6.359, 0.601, 23.733], [4.602, 3.353, 21.967], [2.852, 5.85, 23.721], [9.855, 9.729, 22.262], [8.098, 5.885, 21.778], [2.851, 4.472, 22.256], [8.1, 3.358, 21.971], [1.094, 5.883, 21.776], [9.868, 4.159, 15.237], [2.893, 4.823, 20.057], [4.874, 7.776, 18.59], [8.918, 8.434, 17.9], [4.755, 10.36, 17.846], [2.852, 8.29, 23.787], [9.663, 1.986, 19.962], [4.813, 0.734, 19.682], [9.98, 4.639, 20.144], [6.353, 5.85, 23.735], [9.698, 9.833, 20.086], [6.352, 8.291, 23.792], [3.138, 8.922, 18.024], [6.358, 9.725, 22.264], [8.11, 0.634, 21.78], [0.898, 0.533, 19.597], [8.198, 5.636, 19.607], [6.351, 4.476, 22.261], [0.12, 1.214, 15.09], [9.85, 3.043, 23.789], [2.852, 0.6, 23.729], [8.104, 7.139, 23.363], [2.851, 3.041, 23.787], [3.119, 7.624, 16.55], [7.022, 7.892, 13.683], [1.104, 8.609, 21.965], [9.849, 5.851, 23.731], [2.855, 9.725, 22.262], [1.131, 9.512, 18.26], [4.572, 6.946, 14.375], [1.588, 2.839, 16.648], [5.857, 6.834, 16.645], [2.677, 7.03, 14.819], [8.539, 8.415, 14.619], [1.139, 4.16, 13.049], [10.239, 1.14, 17.788], [9.956, 9.13, 16.259], [6.507, 2.236, 17.043], [7.738, 10.111, 17.91], [2.444, 0.056, 16.439], [6.222, 3.307, 18.451], [5.464, 3.416, 14.682], [8.01, 7.692, 16.236], [0.555, 0.066, 16.487], [1.089, 4.828, 18.138], [1.202, 3.799, 14.915], [7.162, 4.948, 15.303], [9.835, 7.279, 13.954], [2.544, 2.434, 14.293], [3.112, 1.685, 15.74], [4.775, 5.012, 18.047]]}, "structure_after_r2SCAN": {"cell_angstrom": [10.5, 10.5, 29.0], "elements": "O O Si O O O O Si Si O O Si O O O Si O O Si Si Si O O Si O O O Si O O Si Si O O O O O Si Si O O O Si Si O O Si O O Si O O O O O O O O O Si O Si Si O O O O Si Si O O Si O Hf O Hf O Hf Hf O O Hf Hf O O O O Hf O O O O O O O Hf O Hf O Hf O Hf O O Hf O O Hf O O O Hf O Hf O O O O O Hf O O O Hf O O O O Hf Hf O Hf Hf Hf O O O Hf O O O O O Hf O O O Pm Ti Ti O O O O O O Ti Pm O Ti O Ti O O O Ti O", "tags": "01110100010100111001001000001100110001001010111011101010000110101111011111221112112122221122211211111212211122222222111112111212122112122221122211111111111111111111111", "positions_angstrom": [[2.293, 9.936, 7.184], [7.592, 0.767, 10.23], [5.412, 8.345, 13.843], [2.48, 5.277, 10.831], [10.026, 10.475, 7.389], [8.479, 4.936, 12.959], [7.614, 9.796, 6.08], [3.198, 8.731, 6.589], [0.568, 2.601, 8.657], [3.072, 8.448, 10.483], [9.346, 1.275, 5.292], [4.587, 8.932, 10.871], [1.461, 1.271, 8.664], [9.196, 4.045, 5.423], [6.16, 4.055, 12.232], [6.153, 6.454, 9.801], [9.737, 9.746, 13.474], [6.15, 9.936, 8.236], [1.002, 10.329, 8.083], [7.624, 4.653, 11.632], [3.392, 6.002, 7.465], [3.493, 7.612, 7.742], [3.817, 4.53, 12.848], [0.441, 7.893, 5.789], [5.853, 1.203, 6.274], [0.282, 7.858, 7.43], [1.754, 5.787, 7.532], [6.083, 5.442, 6.731], [5.71, 7.972, 10.147], [5.012, 10.461, 10.421], [0.398, 6.431, 8.241], [9.341, 2.633, 6.212], [7.466, 5.957, 10.655], [3.99, 3.259, 10.539], [2.081, 8.043, 5.517], [0.166, 2.857, 7.115], [4.703, 9.292, 6.107], [2.948, 4.216, 9.694], [6.062, 10.117, 6.619], [10.09, 9.16, 5.208], [5.403, 9.176, 15.27], [6.029, 2.026, 8.735], [2.311, 5.216, 12.444], [9.2, 10.286, 5.984], [0.895, 9.449, 9.423], [1.499, 3.733, 9.24], [0.325, 8.51, 13.341], [9.614, 5.577, 7.645], [7.821, 2.812, 14.319], [4.734, 4.344, 11.51], [9.776, 2.223, 9.502], [6.267, 6.156, 8.174], [2.345, 6.715, 12.957], [4.55, 5.86, 6.264], [9.277, 1.617, 12.032], [10.116, 6.56, 5.277], [7.469, 5.895, 5.958], [5.995, 3.833, 6.735], [8.076, 2.392, 7.192], [6.182, 0.546, 9.44], [4.718, 8.926, 12.502], [9.087, 5.544, 6.068], [8.656, 1.962, 10.609], [3.85, 4.76, 8.435], [0.742, 8.472, 11.801], [2.048, 5.475, 15.289], [5.0, 5.617, 10.573], [1.433, 8.285, 10.376], [6.465, 2.39, 7.217], [7.993, 3.44, 10.67], [0.746, 6.889, 9.746], [8.349, 4.377, 14.517], [3.95, 3.403, 16.285], [8.141, 0.817, 19.546], [4.608, 0.842, 21.659], [8.1, 2.104, 23.238], [2.593, 7.536, 19.316], [1.044, 6.297, 19.534], [2.889, 3.883, 17.973], [6.346, 3.255, 23.667], [6.288, 5.086, 19.987], [9.025, 1.145, 13.909], [9.846, 4.689, 22.135], [2.965, 10.467, 19.877], [4.608, 6.091, 21.653], [9.853, 0.813, 23.612], [1.097, 0.847, 21.654], [4.602, 7.351, 23.235], [1.554, 8.639, 14.396], [6.387, 10.246, 20.1], [9.856, 8.504, 23.665], [8.104, 8.82, 21.852], [4.605, 8.818, 21.846], [6.647, 2.229, 19.536], [9.849, 7.232, 18.975], [4.601, 2.104, 23.238], [8.167, 4.195, 18.21], [4.459, 6.359, 19.552], [7.68, 10.487, 14.861], [10.282, 3.353, 18.302], [4.854, 1.349, 15.002], [1.098, 2.104, 23.236], [7.36, 7.206, 18.429], [1.097, 3.571, 21.845], [1.1, 7.354, 23.232], [1.634, 2.582, 19.047], [4.391, 2.775, 18.852], [6.156, 0.368, 16.202], [6.357, 0.813, 23.609], [4.6, 3.565, 21.843], [2.85, 6.062, 23.597], [9.853, 9.941, 22.138], [8.096, 6.097, 21.654], [2.849, 4.684, 22.132], [8.098, 3.57, 21.847], [1.092, 6.095, 21.652], [9.789, 4.311, 15.26], [2.886, 5.021, 19.92], [4.872, 7.971, 18.488], [8.786, 8.565, 17.781], [4.736, 10.558, 17.732], [2.85, 8.502, 23.663], [9.67, 2.176, 19.825], [4.817, 0.936, 19.564], [9.982, 4.829, 20.021], [6.351, 6.062, 23.611], [9.694, 10.025, 19.971], [6.35, 8.503, 23.668], [3.148, 9.101, 17.927], [6.356, 9.937, 22.14], [8.108, 0.846, 21.656], [0.901, 0.731, 19.482], [8.178, 5.782, 19.48], [6.349, 4.688, 22.137], [0.066, 1.342, 15.046], [9.848, 3.255, 23.665], [2.85, 0.812, 23.605], [8.102, 7.351, 23.239], [2.849, 3.253, 23.663], [3.172, 7.791, 16.458], [6.978, 8.036, 13.538], [1.103, 8.821, 21.841], [9.847, 6.063, 23.607], [2.854, 9.937, 22.138], [1.161, 9.709, 18.155], [4.608, 6.999, 14.36], [1.535, 3.022, 16.56], [5.757, 7.011, 16.557], [2.654, 7.155, 14.768], [8.454, 8.553, 14.523], [1.082, 4.376, 13.021], [10.238, 1.291, 17.683], [9.898, 9.23, 16.209], [6.445, 2.417, 16.867], [7.696, 10.298, 17.786], [2.422, 0.22, 16.294], [6.209, 3.482, 18.284], [5.486, 3.531, 14.622], [7.855, 7.868, 16.124], [0.532, 0.158, 16.412], [1.078, 5.022, 18.017], [1.121, 3.964, 14.865], [7.076, 5.08, 15.27], [9.758, 7.397, 13.902], [2.388, 2.565, 14.183], [3.067, 1.85, 15.593], [4.785, 5.221, 17.893]]}, "notes_on_the_results": {"known_limit": "Where our DFT code holds a lanthanide's 4f shell in the core, it uses pslibrary's PAW files with an added f projector. That projector was set by agreement with VASP, so a repeat in VASP isn't wholly independent. "}, "run_times": ["melt and quench of 2 cells with the learned potential PET-MAD, 64 runs (167 atoms): 2,032 to 8,424 s each on 4 vCPUs (AMD EPYC, Intel Xeon).", "r²SCAN relaxation in our DFT code, 128 runs (167 atoms): 123 to 1,285 s each on 16 vCPUs (AMD EPYC, Intel Xeon).", "HSE06 single point in our DFT code, 4 runs (167 atoms): 502 to 1,219 s each on 16 vCPUs (AMD EPYC, Intel Xeon)."]}